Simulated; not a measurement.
{"formula": "ScAlN2", "space_group": "Pmc2_1", "property": "self-trapping of a carrier as a small polaron", "of": {"carrier": "electron"}, "method": {"name": "r²SCAN supercell at one k-point, searched from several distortions in PBEsol, with the carrier's self-interaction avoided by taking its energy from an orbital of the distorted, neutral cell and its forces from a run with a twentieth of it, and corrected for the cell's size", "program": "VASP 6.6.1, with our DFT code for the permittivities, and pydefect 0.10.1 for the correction", "known_error": "In 34 cases in oxides and halides, of which only three were free holes, it agreed with measurement on whether a carrier traps itself."}, "notes": ["The remaining notes are on the crystal's structure and ground state.", "The gap in r²SCAN is typically 20 to 30% too narrow, by our tests."], "caution": "Some of these results are doubtful; see the notes after them.", "structure": {"cell": {"a": 3.323, "b": 5.904, "c": 4.952}, "sites": [["Sc", "2a", 0, 0.1755, 0], ["Al", "2b", 0.5, 0.3403, 0.4814], ["N", "2a", 0, 0.1831, 0.5643], ["N", "2b", 0.5, 0.3594, 0.1015]], "relaxed_in": "r²SCAN", "starting_structure": "an ordered model of a disordered alloy, made by putting other elements into a structure from the Materials Project or the Crystallography Open Database and relaxing it with the learned potential PET-OMat"}, "values": {"trapping_energy_eV": null}, "ground_state": {"method": "r²SCAN", "program": "our DFT code", "energy_above_hull_meV_per_atom": 197, "magnetic_order": "none"}, "notes_on_the_results": {"notes": ["The supercell has 64 atoms, and its images lie 9.9 Å apart. In that cell, at one mean-value k-point, away from Γ, VASP relaxed two starting distortions with PBEsol, in which none bound the electron, and then the likeliest of them with r²SCAN. In r²SCAN, at that k-point, the undistorted cell's lowest empty orbital is 81% on Sc, 10% on Al and 9% on N, counting only what lies within spheres about the atoms, which would miss much of it if it is s-like. The electron's level is the energy of the lowest empty orbital of the distorted, neutral cell.", "The numbers below aren't settled, and the electron may not be trapped at all, since it is spread over many atoms, and bound only by the correction for the cell's size.", "The electron may trap itself, but gains only 0.07 eV over a free one at the conduction-band bottom, which is within this method's error. Its level lies 0.88 eV below that edge, and the distortion costs 0.81 eV of that. In this small cell the electron is on the verge of spreading out, so these numbers are for the lowest-energy structure in which it stayed localised. The true polaron may be a little wider, with a slightly different energy, and its level's depth is less certain than usual.", "16% of its orbital is on one Sc, with 46% in all on three more Sc, up to 4.5 Å away. The first Sc's 5 bonds to N, of 2.05 to 2.79 Å, change by between −0.05 and +0.05 Å.", "These energies already include pydefect's correction for the cell's small size, mostly for the ions' polarisation beyond it. It lowers the electron's energy by 0.23 eV and deepens its level by 0.44 eV, but those parts depend on the supercell, and only the totals belong to the crystal. The correction uses a high-frequency permittivity of 5.2 to 5.6 by axis, and a static permittivity of 9.8 to 15.4 by axis.", "Hopping barrier: not settled, since hops are searched for in PBEsol, which doesn't hold the electron in this state.", "The remaining notes are on the crystal's structure and ground state.", "Another structure of this formula, one from the Materials Project in space group Pna2_1, lies 20 meV per atom below the crystal."]}, "run_times": {"this_property": ["Our DFT code, r²SCAN single point (8 atoms, 90 k-points): 6 s on 4 vCPUs (Intel Xeon).", "Our DFT code, r²SCAN DFPT Γ-point phonons, permittivity and Born charges with their ground state (8 atoms, 90 k-points, further k-points of its own for the field's response): 10 s on 16 vCPUs (AMD EPYC).", "pydefect, finite-size charge corrections: 3 s on 4 vCPUs (Intel Xeon)."]}}